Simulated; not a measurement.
{"formula": "MgCuIn2", "space_group": "P4mm", "property": "plasma frequency and Fermi velocity", "method": {"name": "r²SCAN", "program": "The DFT code and BoltzTraP2 26.3.1", "known_error": "In our tests on 28 metals, its plasma frequencies missed the measured ones by 13% in the median and were mostly too high, most of all in the magnets Fe and FeSn, at 1.7 and 2.6 times the measured."}, "notes": ["BoltzTraP2 interpolated the bands from 576 irreducible k-points. The sums over the Fermi surface are at 300 K, without spin–orbit coupling. The plasma frequency is Drude's, unscreened. All electrons are taken to have one mean free path λ, which isn't calculated. Correlations that make electrons heavier are left out."], "caution": "The crystal's structure or ground state is in some doubt; see the notes after the results.", "structure": {"cell": {"a": 3.111, "c": 8.393}, "sites": [["Mg", "1a", 0, 0, 0], ["Cu", "1b", 0.5, 0.5, 0.1923], ["In", "1a", 0, 0, 0.3976], ["In", "1b", 0.5, 0.5, 0.7159]], "relaxed_in": "r²SCAN", "starting_structure": "a calculated one from the Alexandria database"}, "values": {"plasma_frequency_eV": 8.66, "rms_fermi_velocity_1e5_m_per_s": 12.0, "resistivity_times_mean_free_path_1e-16_ohm_m2": 8.49, "lowest_plasma_frequency_eV": 8.19, "highest_plasma_frequency_eV": 8.88, "resistivity_times_mean_free_path_along_best_axis_1e-16_ohm_m2": 8.25, "resistivity_times_mean_free_path_along_worst_axis_1e-16_ohm_m2": 9.03}, "ground_state": {"method": "r²SCAN", "program": "dft", "energy_above_hull_meV_per_atom": 116, "magnetic_order": "none"}, "notes_on_the_results": {"notes": ["The plasma frequency is 8.88 eV in the ab plane and 8.19 along c, with a root mean square of 8.66. On their own k-mesh, these sums have 0.40 states per eV and atom at the Fermi level.", "The resistivity times λ is 8.25 × 10⁻¹⁶ Ω m² in the ab plane and 9.03 along c, with a harmonic mean of 8.49.", "The remaining notes are on the crystal's structure and ground state.", "Another structure of this formula, one built by analogy in space group Cmcm, lies 95 meV per atom below the crystal."]}, "run_times": {"this_property": ["r²SCAN single point with band energies, 5 runs (4 atoms, 588 k-points): from 29 s (bands at 320 k-points) to 53 s (bands at 576 k-points) on 4 vCPUs (Intel Xeon), summing to 3.2 min.", "BoltzTraP2, band interpolation and Boltzmann transport, 3 runs (4 atoms): from 8 s (3 bands, 98 irreducible k-points) to 11 s (4 bands, 576 irreducible k-points) on 4 vCPUs (AMD EPYC), summing to 29 s.", "Together these used 15 vCPU-minutes."]}}